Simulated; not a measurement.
{"formula": "NdAgAs2", "space_group": "P4/nmm", "property": "plasma frequency and Fermi velocity", "method": {"name": "r²SCAN", "program": "Our DFT code and BoltzTraP2 26.3.1", "known_error": "In our tests on 28 metals, its plasma frequencies missed the measured ones by 13% in the median and were mostly too high, most of all in the magnets Fe and FeSn, at 1.7 and 2.6 times the measured."}, "notes": ["BoltzTraP2 interpolated the bands from 1887 irreducible k-points. The sums over the Fermi surface are at 300 K, without spin–orbit coupling. The plasma frequency is Drude's, unscreened. All electrons are taken to have one mean free path λ, which isn't calculated. Correlations that make electrons heavier are left out.", "The remaining notes are on the crystal's structure and ground state.", "A real form can lie above another if it is made at high pressure or temperature. DFT can also misrank two forms, as r²SCAN puts rutile above anatase, and hcp Co above bcc.", "Nd is calculated as trivalent, with its 4f electrons held in the core, so their moment and levels are left out. Its PAW file is pslibrary's, regenerated with an added f projector that was set by agreement with VASP."], "caution": "The crystal's structure or ground state is in some doubt; see the notes after the results.", "structure": {"origin_choice": 2, "cell": {"a": 4.033, "c": 10.68}, "sites": [["Nd", "2c", 0.25, 0.25, 0.2727], ["Ag", "2a", 0.75, 0.25, 0], ["As", "2b", 0.75, 0.25, 0.5], ["As", "2c", 0.25, 0.25, 0.8239]], "relaxed_in": "r²SCAN", "starting_structure": "a measured one from the Crystallography Open Database"}, "values": {"plasma_frequency_eV": 5.06, "rms_fermi_velocity_1e5_m_per_s": 10.9, "resistivity_times_mean_free_path_1e-16_ohm_m2": 23.1, "lowest_plasma_frequency_eV": 0.99, "highest_plasma_frequency_eV": 6.16, "resistivity_times_mean_free_path_along_best_axis_1e-16_ohm_m2": 15.7, "resistivity_times_mean_free_path_along_worst_axis_1e-16_ohm_m2": 473}, "ground_state": {"method": "r²SCAN", "program": "our DFT code", "energy_above_hull_meV_per_atom": 12, "magnetic_order_without_4f_moments": "none"}, "notes_on_the_results": {"notes": ["The plasma frequency is 6.16 eV in the ab plane and 0.99 along c, with a root mean square of 5.06. On their own k-mesh, these sums have 0.18 states per eV and atom at the Fermi level.", "The resistivity times λ is 15.7 × 10⁻¹⁶ Ω m² in the ab plane and 473 along c, with a harmonic mean of 23.1.", "The remaining notes are on the crystal's structure and ground state.", "The crystal's relaxation began in space group Pmmn with 8 atoms in the primitive cell, and ended within 0.03 Å of the higher symmetry of space group P4/nmm.", "The crystal lies 12 meV per atom above another structure of this formula, one from the Materials Project in space group Pnma."]}, "run_times": {"this_property": ["Our DFT code, r²SCAN single point with band energies, 2 runs (8 atoms, 256 k-points): 17 s (bands at 50 k-points) and 24 s (bands at 126 k-points) on 4 vCPUs (AMD EPYC).", "Our DFT code, r²SCAN single point with band energies, 8 runs (8 atoms, 256 k-points): from 12 s (bands at 320 k-points) to 22 s (bands at 943 k-points) on 16 vCPUs (AMD EPYC), summing to 2.2 min.", "BoltzTraP2, band interpolation and Boltzmann transport, 5 runs (8 atoms, 4 bands): from 8 s (288 irreducible k-points) to 27 s (1,887 irreducible k-points) on 4 vCPUs (AMD EPYC), summing to 66 s.", "Together these used 43 vCPU-minutes."]}}